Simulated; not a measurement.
{"formula": "Na3Y2InO6", "space_group": "C2/m", "property": "orbital make-up of the electronic states", "method": {"name": "r²SCAN, with Löwdin's projections of the states", "program": "our DFT code", "known_error": "In our tests on 61 crystals, our DFT code and VASP agreed within 0.05 eV on a centre and 1 point on a share nine times in ten, but another choice of orbitals often changes a share by 10 to 60% of itself, and typically moves a centre by 0.1 eV, or by 0.3 for an early metal's d and 0.7 for a metal's p."}, "notes": ["Our DFT code projects the states on free atoms' orbitals, made orthogonal by Löwdin's method, and our own script averages over energy, so counts and shares are approximate.", "A shell's centre is the mean energy of the middle 80% of its filled states, over all its element's atoms, and its marks are the means around their 10% and 90% points. Its count includes its share of the bonds, so a formally empty shell has one too.", "What a shell has below the lowest energy that is counted, as in the 2s bands of N, O and F, is left out, so its count can be short.", "Energies are from the valence-band top, and states are counted down to −12 eV, or −17 for In 5s. A shell may have gaps between its marks, so its centre is a mean and needn't be a level. Weight in a distant band can pull a mark far out, and the centre too.", "The shares of the highest filled and the lowest empty state are means over any states that are degenerate with them. Those within 0.3 eV can differ, since a flatter band nearby can outweigh that state.", "The d shell of Y is wide enough to take in part of the neighbours' states, so its weight in the filled states can be too high.", "These states are calculated without spin–orbit coupling, which would split In 5p.", "The remaining notes are on the crystal's structure and ground state.", "The gap in r²SCAN is typically 20 to 30% too narrow, by our tests."], "caution": "Some of these results are doubtful; see the notes after them.", "structure": {"cell": {"a": 5.789, "b": 10.032, "c": 5.829, "beta": 109.2}, "sites": [["Na", "2a", 0, 0, 0], ["Na", "4g", 0, 0.3392, 0], ["Y", "4h", 0, 0.167, 0.5], ["In", "2d", 0, 0.5, 0.5], ["O", "4i", 0.2441, 0, 0.7139], ["O", "8j", 0.2348, 0.3366, 0.7153]], "relaxed_in": "r²SCAN", "starting_structure": "a calculated one from the Alexandria database"}, "values": {"filled_shells": {"Y 4d": {"electrons_per_atom": 1.2, "centre_eV": -1.8, "lower_mark_eV": -3.4, "upper_mark_eV": -0.7}, "In 5s": {"electrons_per_atom": 0.6, "centre_eV": -4.97, "lower_mark_eV": -14.3, "upper_mark_eV": -3.6}, "In 5p": {"electrons_per_atom": 0.7, "centre_eV": -2.35, "lower_mark_eV": -2.7, "upper_mark_eV": -1.5}, "O 2p": {"electrons_per_atom": 5.1, "centre_eV": -1.13, "lower_mark_eV": -2.6, "upper_mark_eV": -0.2}}, "shares_within_0.3_eV_of_the_valence_band_top_percent": {"O 2p": 96, "Y 4d": 1, "the rest": 3}, "shares_within_0.3_eV_of_the_conduction_band_bottom_percent": {"In 5s": 19, "O 2p": 12, "Y 4d": 3, "the rest": 65}, "shares_of_the_highest_filled_state_percent": {"O 2p": 97, "the rest": 3}, "shares_of_the_lowest_empty_state_percent": {"In 5s": 17, "O 2p": 9, "Y 4d": 3, "the rest": 70}}, "ground_state": {"method": "r²SCAN", "program": "our DFT code", "energy_above_hull_meV_per_atom": 30, "magnetic_order": "none"}, "notes_on_the_results": {"notes": ["The rest of the states lies in shells that aren't named, such as most elements' outer s, or in no orbital, as between the atoms. At the conduction-band bottom it is so large that the named shells are a poor description. Most metals' empty p shells aren't projected on, so their neighbours' counts and shares take in part of that weight."]}, "run_times": {"this_property": ["Our DFT code, r²SCAN single point with density of states (12 atoms, 5×5×5 k-mesh, 1,440-point k-mesh for the density of states): 39 s on 16 vCPUs (Intel Xeon)."]}}